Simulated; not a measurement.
{"formula": "Ca2InN", "space_group": "Cmcm", "property": "vacancy", "of": {"defect": "Ca vacancy", "site": ["Ca", "4c", 0, 0.281, 0.25], "ends_as": "In on Ca's site beside a vacancy of In", "charge": 0}, "method": {"name": "r²SCAN supercell, relaxed in a fixed cell", "program": "dft", "known_error": "In 25 pure metals the vacancy's energy was 0.3 eV from the measured one on average and up to 1.1 eV off; no alloy or metallic compound was checked, and of magnetic compounds only two oxides, whose O vacancies were 0.3 and 0.9 eV too high."}, "notes": ["It is in a supercell of 48 atoms that repeats every 9.9 Å.", "Its cell was run without spin, so no moment was looked for.", "In the compound the chemical potential of Ca is at most its element's, and wherever it is lower, the vacancy costs less by as much.", "An element's sites are numbered in the order in which the structure lists them."], "structure": {"cell": {"a": 3.484, "b": 20.298, "c": 4.972}, "sites": [["Ca", "4c", 0, 0.1217, 0.25], ["Ca", "4c", 0, 0.281, 0.25], ["In", "4c", 0, 0.4617, 0.25], ["N", "4c", 0, 0.6995, 0.25]], "relaxed_in": "r²SCAN", "starting_structure": "a measured one from the Crystallography Open Database"}, "values": {"formation_energy_with_its_atom_put_in_its_element_eV": 2.15, "the_same_with_no_atom_moved_eV": 5.77, "element_as": "fcc Ca (space group Fm-3m)", "change_of_net_moment_muB": null}, "ground_state": {"method": "r²SCAN", "program": "dft", "energy_above_hull_meV_per_atom": 0, "magnetic_order": "none"}, "notes_on_the_results": {"notes": ["Of the sites that DFT relaxed, the cheapest is Ca2.", "Relaxing moves the nearest atoms: 4 N by between 0.30 Å inwards and 0.01 Å outwards. One In atom moves into the empty site and leaves its own, so the defect is an antisite beside a vacancy of In. The distances that shorten by 0.4 Å or more, to under 3.6 Å, are 1 Ca–In from 6.90 to 3.10 Å, 4 Ca–In from 5.79 to 3.19 Å, 2 In–N from 5.60 to 2.25 Å, 2 In–N from 4.11 to 2.28 Å and 2 Ca–In from 5.06 to 3.49 Å.", "A learned potential (PET-OMat) gave DFT its first guesses, and found no other low minimum by pushing the atoms around this vacancy. The potential also relaxed nearby atoms of other elements into the empty site. Only its lowest result was a further starting structure for DFT, with one In moved in from 3.7 Å away. That led to the lowest form. A form with the site still empty could persist behind a barrier, which wasn't calculated. Such a starting structure might lower another site too. Such a search can miss a still lower form. Also relaxed: Ca1 from its first guess, 1.97 eV higher (its largest move is In's 0.31 Å); Ca2 from its first guess, 2.38 eV higher (its largest move is N's 0.26 Å); Ca1 from a pushed guess, 2.49 eV higher (its largest move is N's 2.85 Å and its shortest new contact is N–N at 1.26 Å). Part of that comparison is only on the relaxation's coarser k-points."]}, "run_times": {"this_property": ["The learned potential PET-OMat, relaxations of a supercell with a vacancy (47 atoms, 2 defect positions): 40 s on 16 vCPUs (Intel Xeon).", "r²SCAN relaxation in a fixed cell, 4 runs (47 atoms, 16 k-points): from 29 s (5 steps) to 63 s (9 steps) on 16 vCPUs (AMD EPYC), summing to 2.8 min.", "r²SCAN single point (8 atoms, 768 k-points): 4 s on one H100 GPU.", "r²SCAN single point, 3 runs: from 11 s (8 atoms, 96 k-points) to 23 min (47 atoms, 128 k-points) on 4 vCPUs (Intel Xeon), summing to 35 min.", "r²SCAN single point, 2 runs (47 atoms, 16 k-points): 18 to 21 s each on 16 vCPUs (AMD EPYC).", "r²SCAN relaxation in a fixed cell, 2 runs (16 k-points, 5 steps): 2.5 min (47 atoms) and 3.3 min (48 atoms) on 4 vCPUs (Intel Xeon).", "Together these used 3.8 vCPU-hours and 4 s of an H100.", "Its runs, timed or not, include those on the perfect crystal, but not any shared ones behind its element's energy.", "Besides those, the learned potential PET-OMat, relaxations with an atom of another element moved into the empty site: 4 min on 16 vCPUs (AMD EPYC), for 64 vacancies at once."]}}